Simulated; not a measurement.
{"formula": "Sc2VIr5B2", "space_group": "P4/mbm", "property": "vacancy", "of": {"defect": "Sc vacancy", "charge": 0}, "method": {"name": "r²SCAN supercell, relaxed in a fixed cell", "program": "dft", "known_error": "In 25 pure metals the vacancy's energy was 0.3 eV from the measured one on average and up to 1.1 eV off; no alloy or metallic compound was checked, and of magnetic compounds only two oxides, whose O vacancies were 0.3 and 0.9 eV too high."}, "notes": ["It is in an antiferromagnetic supercell of 80 atoms that repeats every 11.2 Å.", "In the compound the chemical potential of Sc is at most its element's, and wherever it is lower, the vacancy costs less by as much.", "The values leave out spin–orbit coupling.", "The remaining notes are on the crystal's structure and ground state.", "r²SCAN can give a metal moments that are too large, or that the real one lacks, and can choose the wrong order."], "structure": {"cell": {"a": 9.37, "c": 3.065}, "sites": [["Sc", "4g", 0.1765, 0.6765, 0], ["V", "2a", 0, 0, 0], ["Ir", "2c", 0, 0.5, 0.5], ["Ir", "8j", 0.0706, 0.2184, 0.5], ["B", "4g", 0.3775, 0.8775, 0]], "relaxed_in": "r²SCAN", "starting_structure": "a measured one from the Crystallography Open Database"}, "values": {"formation_energy_with_its_atom_put_in_its_element_eV": 3.65, "the_same_with_no_atom_moved_eV": 4.13, "element_as": "hcp Sc (space group P6_3/mmc, ferromagnetic in r²SCAN, unlike the real metal; the moments lower that metal by about 40 meV per Sc atom)", "change_of_net_moment_muB": 0.0}, "ground_state": {"method": "r²SCAN", "program": "dft", "energy_above_hull_meV_per_atom": 19, "magnetic_order": "antiferromagnetic"}, "notes_on_the_results": {"notes": ["Relaxing moves the nearest atoms: 3 B by 0.03 Å inwards on average; 10 Ir by under 0.01 Å on average; 2 Sc by 0.20 Å inwards.", "A learned potential (PET-OMat) gave DFT its first guess. It also pushed the atoms around this vacancy to look for other minima, and the lowest that it reached in that way led DFT to a higher form. Also relaxed: the same site from a pushed guess, 0.19 eV higher (its largest move is B's 1.02 Å and its shortest new contact is B–Sc at 3.33 Å). That comparison is only on the relaxation's coarser k-points."]}, "run_times": {"this_property": ["The learned potential PET-OMat, relaxations of a supercell with a vacancy (79 atoms, 1 defect position): 39 s on 16 vCPUs (AMD EPYC).", "r²SCAN relaxation in a fixed cell, 3 runs (3×3×3 k-mesh, spin-polarised, 5 steps): from 3.3 min (80 atoms) to 7.2 min (79 atoms) on 16 vCPUs, summing to 17 min.", "r²SCAN single point, 4 runs (spin-polarised): from 17 s (20 atoms, 108 k-points) to 22 min (79 atoms, 144 k-points) on 16 vCPUs (Intel Xeon), summing to 28 min.", "Together these used 12 vCPU-hours.", "Its runs, timed or not, include those on the perfect crystal, but not any shared ones behind its element's energy."]}}